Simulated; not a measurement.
{"formula": "LiCeCd6", "space_group": "P4/mmm", "property": "Bader charges", "method": {"name": "r²SCAN, with Bader's analysis of the density", "program": "our DFT code", "known_error": "In our tests on over 100 crystals, our DFT code's and VASP's mean charges of an element differed by 0.01 e in the median, and by about 0.3 e at most, in perchlorates, where our DFT code's match a calculation with all the electrons."}, "notes": ["Sites are numbered by element in the order of the structure's list, and are given only where an element's atoms differ by 0.05 e or more.", "A Bader charge is not an oxidation state: in a salt it's usually smaller, and in an alloy it also counts how the atoms share the space.", "Our own script averages the atoms' charges, and gives any maximum of the density on a bond between two like atoms of a non-metal or metalloid to those atoms.", "The remaining notes are on the crystal's structure and ground state.", "r²SCAN leaves the 4f electron of trivalent Ce at the Fermi level, which can make an insulator a metal. A partly filled 4f shell has several states in r²SCAN, and a calculation can end in one that is up to 0.1 eV per atom above the lowest.", "r²SCAN can give a metal moments that are too large, or that the real one lacks, and can choose the wrong order."], "caution": "Some of these results are doubtful; see the notes after them.", "structure": {"cell": {"a": 4.867, "c": 7.567}, "sites": [["Li", "1a", 0, 0, 0], ["Ce", "1d", 0.5, 0.5, 0.5], ["Cd", "1b", 0, 0, 0.5], ["Cd", "1c", 0.5, 0.5, 0], ["Cd", "4i", 0, 0.5, 0.2227]], "relaxed_in": "r²SCAN", "starting_structure": "a calculated one from the Open Quantum Materials Database"}, "values": {"mean_charges_e": null}, "ground_state": {"method": "r²SCAN", "program": "our DFT code", "energy_above_hull_meV_per_atom": 25, "magnetic_order": "antiferromagnetic"}, "notes_on_the_results": {"notes": ["A run for this analysis departs from the ground state's: a moment differs by 2.13 μB. So one of the two isn't converged, or they are in different states. For that reason its figures, which follow, don't count as the crystal's values.", "Bader charges, in e, as each element's mean: Li +0.87, Ce +1.27 and Cd −0.36.", "Where an element's atoms differ, their charges by site are: Cd1 −0.30, Cd2 −0.30 and Cd3 −0.39.", "The atoms' regions have mean volumes, in Å³, of: Li 4.0, Ce 22.6 and Cd 25.4."]}, "run_times": {"this_property": ["Our DFT code, r²SCAN single point with Bader charges (16 atoms, 245 k-points, spin-polarised): 69 s on 16 vCPUs (Intel Xeon)."]}}